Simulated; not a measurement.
{"material": "amorphous Si₇₅B₂₅ oxynitride with 51% N", "nominal_atomic_percent": {"B": 10.02, "N": 30.55, "O": 29.35, "Si": 30.07}, "how_its_cells_were_made": "The learned potential PET-MAD-S 1.6 cooled 6 melts of about 99 atoms (starting temperature 3700 to 4400 K) at 100 to 120 K/ps, with its pressure corrected to DFT's, to 45% of their starting temperature, and then to 300 K in a few ps. VASP, in r²SCAN+rVV10 without spin, then relaxed each glass's atoms and volume at 0 K. Springs kept the hot anions from pairing. So fast a quench leaves more disorder than a real glass has, and the composition may really crystallise or unmix.", "caution": "Some of these results are doubtful; see the notes after them.", "cells": 6, "density": {"method": "The volume that VASP's r²SCAN+rVV10 gave after the learned potential's quench.", "known_error": "It was 4% from the measured density (root mean square) in 45 oxide glasses and dense films.", "g_per_cm3": 2.57}, "thermal_conductivity": {"method": "Calculated by the harmonic theory of Allen and Feldman, in r²SCAN+rVV10 without spin, by our plane-wave PAW DFT code. That relaxed each cell's atoms again at its volume, to 0.003 eV/Å, and found its force constants by perturbation theory, at 500 eV and Γ. They were interpolated to 4×4×4 wavevectors, with the long-ranged forces of the Born charges. A mode's diffusivity sums its couplings to the others by the heat flux, and we gave that sum's delta function a Gaussian's standard deviation of 1.8 to 1.9 meV, which is four spacings of the lower half of the modes. The modes have Bose–Einstein statistics, and the structure is frozen at every temperature. Anharmonicity, the long free paths of sound waves, any electrons' heat and a film's interfaces are left out.", "known_error": "It usually reads low, and it failed its check on films. For about 55 bulk oxide glasses at room temperature, it gave a median 0.8 of the measured value, and 0.65 to 1.1 for eight in ten. About a quarter of those were measured as diffusivities, which we multiplied by our own heat capacities. For 19 oxide and nitride films the median was 0.8 too, but that range was 0.5 to 1.6, and it predicted the changes between one laboratory's films no better than assuming none. In–Zn and In–Ga–Zn oxides read 0.45 to 0.75, and no oxide of Hf or Zr could be checked. Other temperatures are nearly unchecked, and the cold values can be much lower still, as Si₃N₄'s was at 100 K.", "numerical_tests": "In tests on three to fourteen oxide cells each, other k-points, a higher cutoff or HSE06 moved the value at 300 K by under 2%. Twice the atoms moved Al₂O₃'s by 2%, and SiO₂'s by −1 ± 8%. VASP's force constants, with our own sum, agreed within 3% in two cells.", "cautions": ["Some of these results are doubtful; see the notes after them."], "at_300_k_w_per_m_k": 1.05, "its_standard_error_over_the_cells": 0.02, "by_cell_at_300_k_w_per_m_k": {"1": 1.09, "2": 0.984, "3": 1.05, "4": 1.04, "5": 1.11, "6": 1.05}, "thermal_diffusivity_at_300_k_mm2_per_s": 0.559, "by_temperature_w_per_m_k": {"100 K": 0.421, "150 K": 0.649, "200 K": 0.822, "250 K": 0.954, "300 K": 1.05, "400 K": 1.19, "500 K": 1.28, "600 K": 1.34}, "notes_on_the_results": {"cautions": ["In cell 3, halving or doubling the Gaussian changes the value at 100 K by 10%."]}}, "minimum_thermal_conductivity": {"method": "Cahill and Pohl's formula, for comparison, with the speeds of sound from Voigt's averages of VASP's r²SCAN+rVV10 elastic constants. For those a learned potential proposed how the ions follow a strain.", "known_error": "For about 75 oxides and nitrides, the value at 300 K was a median 1.0 times the measured one, and 0.7 to 1.6 for eight in ten. Such cells' Young's moduli average about a fifth under the measured ones, so the speeds are probably a tenth low.", "longitudinal_and_transverse_speeds_km_per_s": [8.04, 4.66], "at_300_k_w_per_m_k": 1.4, "at_high_temperature_w_per_m_k": 1.8}, "thermodynamics": {"method": "Our harmonic sums over the same r²SCAN+rVV10 modes of our DFT code, at constant volume.", "known_error": "They weren't checked against measurements. They leave out anharmonicity, expansion, the glass transition and the configurational entropy.", "heat_capacity_j_per_g_k": {"100 K": 0.208, "150 K": 0.362, "200 K": 0.503, "250 K": 0.627, "300 K": 0.734, "400 K": 0.9, "500 K": 1.01, "600 K": 1.09}, "vibrational_entropy_at_300_k_j_per_k_and_mole_of_atoms": 11.1, "zero_point_energy_mev_per_atom": 115.0}, "vibrations": {"method": "Our sums over the same harmonic r²SCAN+rVV10 modes and Allen–Feldman diffusivities of our DFT code, with the cells pooled. A participation ratio is 1 where all atoms share a mode's energy equally.", "known_error": "They weren't checked against measurements. In four cells of various glasses, VASP's wavenumbers agreed within about 5 cm⁻¹ (root mean square). So small a cell describes the lowest band poorly, and overstates a localised mode's participation ratio.", "columns": ["per cent of the modes", "their mean diffusivity in mm²/s", "per cent of the conductivity at 300 K", "their mean participation ratio at Γ", "per cent of the infrared intensity at Γ, by the Born charges of every cell"], "by_wavenumber_per_cm": {"0 to 100": [2.3, 1.325, 9.8, 0.34, 0.0], "100 to 200": [9.0, 0.796, 22.5, 0.45, 0.2], "200 to 300": [11.0, 0.675, 21.7, 0.45, 0.8], "300 to 400": [12.1, 0.585, 18.5, 0.47, 2.6], "400 to 500": [10.9, 0.462, 11.5, 0.45, 5.6], "500 to 600": [7.3, 0.401, 5.6, 0.41, 4.5], "600 to 700": [7.7, 0.34, 4.1, 0.32, 4.3], "700 to 800": [7.8, 0.258, 2.5, 0.33, 7.8], "800 to 900": [7.6, 0.202, 1.5, 0.26, 15.0], "900 to 1000": [6.6, 0.18, 0.9, 0.18, 18.4], "1000 to 1100": [6.9, 0.23, 0.9, 0.19, 15.0], "1100 to 1200": [4.8, 0.217, 0.4, 0.14, 8.8], "1200 to 1300": [2.7, 0.229, 0.2, 0.09, 7.0], "1300 to 1400": [1.9, 0.144, 0.1, 0.07, 5.0], "1400 to 1500": [0.8, 0.099, 0.0, 0.04, 2.3], "1500 to 1600": [0.1, 0.067, 0.0, 0.03, 0.3], "1600 to 1700": [0.1, 0.077, 0.0, 0.02, 0.3], "1800 to 1900": [0.1, 0.007, 0.0, 0.02, 0.3], "1900 to 2000": [0.2, 0.033, 0.0, 0.02, 1.0], "2000 to 2100": [0.1, 0.067, 0.0, 0.02, 0.8]}}, "dielectric_response": {"method": "Perturbation theory in r²SCAN+rVV10 by our DFT code, on a shifted 2×2×2 mesh, with the ions' part from the harmonic modes at Γ. One soft mode can dominate that part in a cell, so these are medians over every cell.", "known_error": "These weren't themselves checked against measurements. In 356 oxide cells both constants were a median 2% above those of a method in VASP, whose static constant erred by about 25% against measured oxides. That one was 1.6 to 1.8 times too high for five of nine films with much La or Zr, and only 0.4 to 0.6 of the four highest measured constants, those of Nb₂O₅, SrTa₂O₆, LaLuO₃ and a bismuth borate.", "electronic_dielectric_constant": 3.04, "static_dielectric_constant": 5.82, "mean_born_charges_e": {"B": 2.08, "N": -2.11, "O": -1.81, "Si": 3.24}}, "notes_on_the_results": {"caution": ["In these cells, as last relaxed in r²SCAN+rVV10 by our DFT code, boron has only two neighbours within 2 Å at 7 of 60 sites. The learned potential's fast quench often leaves such atoms, which a real glass needn't have. In r²SCAN+rVV10, cells with them typically have a harmonic mode at 1,800 to 2,100 cm⁻¹, which cells without them lack."]}, "run_times": ["r²SCAN+rVV10 relaxation, perturbation theory with a field and Allen–Feldman sums in our DFT code, 6 runs (97 to 102 atoms): 227 to 347 s each on 16 vCPUs (AMD EPYC)."]}